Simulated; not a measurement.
{"series": "Selective deposition: a molecule's loss from a layer of SiMe₃(NMe₂) [(dimethylamino)trimethylsilane] on bare Pt(111), by each co-reactant", "what_changes": "the co-reactant", "about": "These values are gathered from the members' own records, and the series may have further members that aren't given here. A pair of members is compared in the methods that have both. The methods disagree on it if two put it in opposite orders, each by more than any stated margin, and it's otherwise too close to tell if one is within that margin. Signs are counted likewise. A percentage is null where the mean size is within the margin. Agreement between methods doesn't show that they're right.", "quantities": [{"quantity": "the energy of the fastest reaction's top, from the reactants, in eV", "methods_and_checks": ["Each member is the first loss from one small, full layer, of a molecule from its better-held half (or of the nearest pairs, for a disulfide). A molecule's going back as it came is left out of the losses by heat. Which sorts were searched depends on what lies near those molecules, such as a proton of the face's, so a difference between members may be their packings' doing. A lower path, or another reaction altogether, may exist. Plane-wave PAW DFT on slabs in the DFT code. Learned potentials proposed the structures, r²SCAN+rVV10 converged them, and any other method is a single point on those. Energies have no zero-point terms. The fastest of the searched reactions is taken for each member, by transition-state theory at 250 °C and 10 Pa, so its sort can change along the series. No rate can exceed the gas's collisions with a site. A star marks what is bound to the surface, and an amorphous face is one small patch, whose sites may not be typical. A product can fall back until its by-product leaves, or until a further step uses it up, which is assumed to take a second. An H atom that splits off an arriving molecule on a metal is assumed not to return. This method's transition states missed our check against measurements: r²SCAN+rVV10 put 18 of 19, mostly of small molecules on silicon and metals, lower against the gas than experiments do, and was off by 0.38 eV on average (76% of their mean size, or 3.7 decades in a rate at 250 °C), and rev-vdW-DF2 by 0.30 eV (59%). A second check judged r²SCAN+rVV10's mean errors by pass marks that we fixed beforehand. Its measurements are mostly of small molecules, and its desorptions mostly of weakly bound ones, near 200 K. The 55 free-energy barriers to desorption from metals were 22% off, mostly too high, which passes, but is no better than guessing one value for all (rev-vdW-DF2 was 30% off, mostly too low, and misses). Without Au and Ag r²SCAN+rVV10's error is 32%, which would miss. The 31 on bare oxides and graphite were 18% off, which passes (rev-vdW-DF2 was 29% off, and misses). The 20 prefactors of desorption were 1.5 decades off, mostly too high, which only just passes, but is no better than guessing one value for all. The 16 free-energy barriers to a first reaction on metals were 26% off, mostly too low, which misses (rev-vdW-DF2 was 26% off, mostly too low, and misses). The 14 free-energy barriers to a layer's decomposition on metals were 51% off, mostly too high, which misses, and is no better than guessing one value for all (rev-vdW-DF2 was 50% off, and misses). The worst was four times too high, in a perfect layer that left its fragments no free site, and 3 more layers gave no value. The 10 chances that a precursor reacts at a collision were 4.2 decades off, too high in 8, which misses, and is no better than guessing one value for all (rev-vdW-DF2 was 4.0 decades off, too high in 8, and misses). About half of those references are our estimates from the dose that saturates a face, whereas the calculation is for its best site. The 12 chances that H₂ or CH₄ reacts at a collision with a metal were 1.6 decades off, too high in 12, which passes (rev-vdW-DF2 was 1.0 decades off, too high in 10, and passes). The 43 full layers' densities were 27% off, which misses. On metals the outcome was right for 42 of 43 molecules that react on heating, and 18 of 27 that leave whole, which misses. Another 5 of its slowest cases hadn't ended. No rate was checked for a precursor of Mo, Ru or Hf, on a native oxide, or for any precursor on a layer. These are calculated steps on ideal slabs, and no forecast of whether or where a film grows, even where the methods agree. A rule that we built on such steps called 22 of 50 published cases of selective deposition rightly (44%), where always saying “no selectivity” gets 25."], "members": [{"member": "H₂ [hydrogen]", "note": "C₅H₁₄NSi* + H₂ → SiMe₃(NMe₂) + H*. In r²SCAN+rVV10 its products lie 0.53 eV above that top, which can matter more to its rate. Its cell is the wider one. The layer is crowded, in that its weakest molecule gains 0.4 eV less than a lone one in r²SCAN+rVV10. Any one molecule's loss can relieve that, so a fast loss may only thin the layer.", "r²SCAN+rVV10": 0.18, "rev-vdW-DF2": 0.26, "optB88-vdW": 0.37}, {"member": "H₂O [water]", "note": "C₅H₁₄NSi* + H₂O → SiMe₃(NMe₂) + OH*. In r²SCAN+rVV10 its products lie 0.66 eV above that top, which can matter more to its rate. Its cell is the wider one. The layer is crowded, in that its weakest molecule gains 0.4 eV less than a lone one in r²SCAN+rVV10. Any one molecule's loss can relieve that, so a fast loss may only thin the layer.", "r²SCAN+rVV10": 1.06, "rev-vdW-DF2": 1.16, "optB88-vdW": 1.18}], "agreement": {"margin": 0.03, "all methods": {"on_each_member's_sign": {"agree": 2, "disagree": 0}, "on_each_pair's_order": {"agree": 1, "disagree": 0}}, "rev-vdW-DF2 against r²SCAN+rVV10": {"on_each_member's_sign": {"agree": 2, "disagree": 0}, "on_each_pair's_order": {"agree": 1, "disagree": 0}, "mean_difference": 0.09, "mean_absolute_difference_as_percent_of_the_mean_size": 14.5, "mean_absolute_difference_in_changes_between_members_as_percent_of_their_mean_size": 2.3}, "optB88-vdW against r²SCAN+rVV10": {"on_each_member's_sign": {"agree": 2, "disagree": 0}, "on_each_pair's_order": {"agree": 1, "disagree": 0}, "mean_difference": 0.155, "mean_absolute_difference_as_percent_of_the_mean_size": 25.0, "mean_absolute_difference_in_changes_between_members_as_percent_of_their_mean_size": 8.0}}}, {"quantity": "the fastest reaction's barrier from the bound molecule, in eV", "methods_and_checks": ["Each member is the first loss from one small, full layer, of a molecule from its better-held half (or of the nearest pairs, for a disulfide). A molecule's going back as it came is left out of the losses by heat. Which sorts were searched depends on what lies near those molecules, such as a proton of the face's, so a difference between members may be their packings' doing. A lower path, or another reaction altogether, may exist. Plane-wave PAW DFT on slabs in the DFT code. Learned potentials proposed the structures, r²SCAN+rVV10 converged them, and any other method is a single point on those. Energies have no zero-point terms. The fastest of the searched reactions is taken for each member, by transition-state theory at 250 °C and 10 Pa, so its sort can change along the series. No rate can exceed the gas's collisions with a site. A star marks what is bound to the surface, and an amorphous face is one small patch, whose sites may not be typical. A product can fall back until its by-product leaves, or until a further step uses it up, which is assumed to take a second. An H atom that splits off an arriving molecule on a metal is assumed not to return. This method's transition states missed our check against measurements: r²SCAN+rVV10 put 18 of 19, mostly of small molecules on silicon and metals, lower against the gas than experiments do, and was off by 0.38 eV on average (76% of their mean size, or 3.7 decades in a rate at 250 °C), and rev-vdW-DF2 by 0.30 eV (59%). A second check judged r²SCAN+rVV10's mean errors by pass marks that we fixed beforehand. Its measurements are mostly of small molecules, and its desorptions mostly of weakly bound ones, near 200 K. The 55 free-energy barriers to desorption from metals were 22% off, mostly too high, which passes, but is no better than guessing one value for all (rev-vdW-DF2 was 30% off, mostly too low, and misses). Without Au and Ag r²SCAN+rVV10's error is 32%, which would miss. The 31 on bare oxides and graphite were 18% off, which passes (rev-vdW-DF2 was 29% off, and misses). The 20 prefactors of desorption were 1.5 decades off, mostly too high, which only just passes, but is no better than guessing one value for all. The 16 free-energy barriers to a first reaction on metals were 26% off, mostly too low, which misses (rev-vdW-DF2 was 26% off, mostly too low, and misses). The 14 free-energy barriers to a layer's decomposition on metals were 51% off, mostly too high, which misses, and is no better than guessing one value for all (rev-vdW-DF2 was 50% off, and misses). The worst was four times too high, in a perfect layer that left its fragments no free site, and 3 more layers gave no value. The 10 chances that a precursor reacts at a collision were 4.2 decades off, too high in 8, which misses, and is no better than guessing one value for all (rev-vdW-DF2 was 4.0 decades off, too high in 8, and misses). About half of those references are our estimates from the dose that saturates a face, whereas the calculation is for its best site. The 12 chances that H₂ or CH₄ reacts at a collision with a metal were 1.6 decades off, too high in 12, which passes (rev-vdW-DF2 was 1.0 decades off, too high in 10, and passes). The 43 full layers' densities were 27% off, which misses. On metals the outcome was right for 42 of 43 molecules that react on heating, and 18 of 27 that leave whole, which misses. Another 5 of its slowest cases hadn't ended. No rate was checked for a precursor of Mo, Ru or Hf, on a native oxide, or for any precursor on a layer. These are calculated steps on ideal slabs, and no forecast of whether or where a film grows, even where the methods agree. A rule that we built on such steps called 22 of 50 published cases of selective deposition rightly (44%), where always saying “no selectivity” gets 25."], "members": [{"member": "H₂ [hydrogen]", "note": "C₅H₁₄NSi* + H₂ → SiMe₃(NMe₂) + H*. In r²SCAN+rVV10 its products lie 0.53 eV above that top, which can matter more to its rate. Its cell is the wider one. The layer is crowded, in that its weakest molecule gains 0.4 eV less than a lone one in r²SCAN+rVV10. Any one molecule's loss can relieve that, so a fast loss may only thin the layer.", "r²SCAN+rVV10": 0.24, "rev-vdW-DF2": 0.3, "optB88-vdW": 0.44}, {"member": "H₂O [water]", "note": "C₅H₁₄NSi* + H₂O → SiMe₃(NMe₂) + OH*. In r²SCAN+rVV10 its products lie 0.66 eV above that top, which can matter more to its rate. Its cell is the wider one. The layer is crowded, in that its weakest molecule gains 0.4 eV less than a lone one in r²SCAN+rVV10. Any one molecule's loss can relieve that, so a fast loss may only thin the layer.", "r²SCAN+rVV10": 1.49, "rev-vdW-DF2": 1.46, "optB88-vdW": 1.54}], "agreement": {"margin": 0.03, "all methods": {"on_each_member's_sign": {"agree": 2, "disagree": 0}, "on_each_pair's_order": {"agree": 1, "disagree": 0}}, "rev-vdW-DF2 against r²SCAN+rVV10": {"on_each_member's_sign": {"agree": 2, "disagree": 0}, "on_each_pair's_order": {"agree": 1, "disagree": 0}, "mean_difference": 0.015, "mean_absolute_difference_as_percent_of_the_mean_size": 5.2, "mean_absolute_difference_in_changes_between_members_as_percent_of_their_mean_size": 7.2}, "optB88-vdW against r²SCAN+rVV10": {"on_each_member's_sign": {"agree": 2, "disagree": 0}, "on_each_pair's_order": {"agree": 1, "disagree": 0}, "mean_difference": 0.125, "mean_absolute_difference_as_percent_of_the_mean_size": 14.5, "mean_absolute_difference_in_changes_between_members_as_percent_of_their_mean_size": 12.0}}}, {"quantity": "the fastest reaction's effective free-energy barrier G at 250 °C and 10 Pa, in eV, such that its rate for a site is (kT/h) exp(−G/kT)", "methods_and_checks": ["Each member is the first loss from one small, full layer, of a molecule from its better-held half (or of the nearest pairs, for a disulfide). A molecule's going back as it came is left out of the losses by heat. Which sorts were searched depends on what lies near those molecules, such as a proton of the face's, so a difference between members may be their packings' doing. A lower path, or another reaction altogether, may exist. Plane-wave PAW DFT on slabs in the DFT code. Learned potentials proposed the structures, r²SCAN+rVV10 converged them, and any other method is a single point on those. Energies have no zero-point terms. The fastest of the searched reactions is taken for each member, by transition-state theory at 250 °C and 10 Pa, so its sort can change along the series. No rate can exceed the gas's collisions with a site. A star marks what is bound to the surface, and an amorphous face is one small patch, whose sites may not be typical. A product can fall back until its by-product leaves, or until a further step uses it up, which is assumed to take a second. An H atom that splits off an arriving molecule on a metal is assumed not to return. This method's transition states missed our check against measurements: r²SCAN+rVV10 put 18 of 19, mostly of small molecules on silicon and metals, lower against the gas than experiments do, and was off by 0.38 eV on average (76% of their mean size, or 3.7 decades in a rate at 250 °C), and rev-vdW-DF2 by 0.30 eV (59%). A second check judged r²SCAN+rVV10's mean errors by pass marks that we fixed beforehand. Its measurements are mostly of small molecules, and its desorptions mostly of weakly bound ones, near 200 K. The 55 free-energy barriers to desorption from metals were 22% off, mostly too high, which passes, but is no better than guessing one value for all (rev-vdW-DF2 was 30% off, mostly too low, and misses). Without Au and Ag r²SCAN+rVV10's error is 32%, which would miss. The 31 on bare oxides and graphite were 18% off, which passes (rev-vdW-DF2 was 29% off, and misses). The 20 prefactors of desorption were 1.5 decades off, mostly too high, which only just passes, but is no better than guessing one value for all. The 16 free-energy barriers to a first reaction on metals were 26% off, mostly too low, which misses (rev-vdW-DF2 was 26% off, mostly too low, and misses). The 14 free-energy barriers to a layer's decomposition on metals were 51% off, mostly too high, which misses, and is no better than guessing one value for all (rev-vdW-DF2 was 50% off, and misses). The worst was four times too high, in a perfect layer that left its fragments no free site, and 3 more layers gave no value. The 10 chances that a precursor reacts at a collision were 4.2 decades off, too high in 8, which misses, and is no better than guessing one value for all (rev-vdW-DF2 was 4.0 decades off, too high in 8, and misses). About half of those references are our estimates from the dose that saturates a face, whereas the calculation is for its best site. The 12 chances that H₂ or CH₄ reacts at a collision with a metal were 1.6 decades off, too high in 12, which passes (rev-vdW-DF2 was 1.0 decades off, too high in 10, and passes). The 43 full layers' densities were 27% off, which misses. On metals the outcome was right for 42 of 43 molecules that react on heating, and 18 of 27 that leave whole, which misses. Another 5 of its slowest cases hadn't ended. No rate was checked for a precursor of Mo, Ru or Hf, on a native oxide, or for any precursor on a layer. These are calculated steps on ideal slabs, and no forecast of whether or where a film grows, even where the methods agree. A rule that we built on such steps called 22 of 50 published cases of selective deposition rightly (44%), where always saying “no selectivity” gets 25."], "members": [{"member": "H₂ [hydrogen]", "note": "C₅H₁₄NSi* + H₂ → SiMe₃(NMe₂) + H*. In r²SCAN+rVV10 its products lie 0.53 eV above that top, which can matter more to its rate. In r²SCAN+rVV10 that rate is 10^1.5 s⁻¹. Its cell is the wider one. The layer is crowded, in that its weakest molecule gains 0.4 eV less than a lone one in r²SCAN+rVV10. Any one molecule's loss can relieve that, so a fast loss may only thin the layer.", "r²SCAN+rVV10": 1.2, "rev-vdW-DF2": 1.27, "optB88-vdW": 1.39}, {"member": "H₂O [water]", "note": "C₅H₁₄NSi* + H₂O → SiMe₃(NMe₂) + OH*. In r²SCAN+rVV10 its products lie 0.66 eV above that top, which can matter more to its rate. In r²SCAN+rVV10 that rate is 10^-8.8 s⁻¹. Its cell is the wider one. The layer is crowded, in that its weakest molecule gains 0.4 eV less than a lone one in r²SCAN+rVV10. Any one molecule's loss can relieve that, so a fast loss may only thin the layer.", "r²SCAN+rVV10": 2.27, "rev-vdW-DF2": 2.36, "optB88-vdW": 2.38}], "agreement": {"margin": 0.05, "all methods": {"on_each_member's_sign": {"agree": 2, "disagree": 0}, "on_each_pair's_order": {"agree": 1, "disagree": 0}}, "rev-vdW-DF2 against r²SCAN+rVV10": {"on_each_member's_sign": {"agree": 2, "disagree": 0}, "on_each_pair's_order": {"agree": 1, "disagree": 0}, "mean_difference": 0.08, "mean_absolute_difference_as_percent_of_the_mean_size": 4.6, "mean_absolute_difference_in_changes_between_members_as_percent_of_their_mean_size": 1.9}, "optB88-vdW against r²SCAN+rVV10": {"on_each_member's_sign": {"agree": 2, "disagree": 0}, "on_each_pair's_order": {"agree": 1, "disagree": 0}, "mean_difference": 0.15, "mean_absolute_difference_as_percent_of_the_mean_size": 8.6, "mean_absolute_difference_in_changes_between_members_as_percent_of_their_mean_size": 7.5}}}]}